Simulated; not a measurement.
{"series": "Single impacts of F on a monolayer of WS₂, along the normal, aimed at a point 0.1 Å from the highest W atom", "what_changes": "the impact's energy", "about": "These values are gathered from the members' own records, and the series may have further members that aren't given here. A pair of members is compared in the methods that have both. The methods disagree on it if two put it in opposite orders, each by more than any stated margin, and it's otherwise too close to tell if one is within that margin. Signs are counted likewise. A percentage is null where the mean size is within the margin. Agreement between methods doesn't show that they're right.", "quantities": [{"quantity": "the share of its energy that the projectile takes away, in %", "methods_and_checks": ["Each value is from one trajectory of a neutral atom into a slab at rest, by Born–Oppenheimer dynamics in VASP in the functional that is named. It hasn't been checked against measurements. The periodic cells are small, which can change what leaves and the damage. Such cells were tested against much larger ones with Ar, on a learned potential. Where either cell lost an atom off its top, both lost as many in about 70%. The counts of broken bonds differed by 28% of their mean. Bonds are judged by distance."], "members": [{"member": "5 eV", "note": "In r²SCAN: The F stays, and once relaxed lies 1.8 Å above the host's top, bonded to 1 S (1.90 Å). Nothing leaves within 702 fs. Once relaxed, the slab's remaining atoms are within 0.1 Å of their places, and no bond between them is broken or new. Its own record lists a doubt.", "r²SCAN": 0.0}, {"member": "25 eV", "note": "In r²SCAN: The F is reflected, and keeps 10.75 eV (43.0% of its energy). Nothing else leaves within 702 fs. No bond is left broken or new. Its own record lists a doubt.", "r²SCAN": 43.0}]}, {"quantity": "the projectile's greatest depth beneath the host's highest atom, in Å", "methods_and_checks": ["Each value is from one trajectory of a neutral atom into a slab at rest, by Born–Oppenheimer dynamics in VASP in the functional that is named. It hasn't been checked against measurements."], "members": [{"member": "5 eV", "note": "Its own record lists a doubt.", "r²SCAN": -0.32}, {"member": "25 eV", "note": "Its own record lists a doubt.", "r²SCAN": 0.29}]}, {"quantity": "the greatest kinetic energy of any of the slab's atoms, in eV", "methods_and_checks": ["Each value is from one trajectory of a neutral atom into a slab at rest, by Born–Oppenheimer dynamics in VASP in the functional that is named. It hasn't been checked against measurements."], "members": [{"member": "5 eV", "note": "Its own record lists a doubt.", "r²SCAN": 2.43}, {"member": "25 eV", "note": "Its own record lists a doubt.", "r²SCAN": 5.58}]}, {"quantity": "the potential energy at the step with the greatest force on the projectile, in eV", "methods_and_checks": ["Single points in VASP on structures from one r²SCAN trajectory for each member, counted from the slab at rest and the projectile far away. All the methods share those structures, and what an impact leaves is partly chance, so their agreement doesn't make a jump between members a trend. No such energy has been checked against a measurement."], "members": [{"member": "5 eV", "note": "Its own record lists a doubt.", "r²SCAN": 3.54, "r²SCAN+rVV10": 3.45, "PBEsol": 2.76, "RPBE": 3.75}, {"member": "25 eV", "note": "Its own record lists a doubt.", "r²SCAN": 20.88, "r²SCAN+rVV10": 20.77, "PBEsol": 19.74, "RPBE": 21.52}], "agreement": {"margin": 0.2, "all methods": {"on_each_member's_sign": {"agree": 2, "disagree": 0}, "on_each_pair's_order": {"agree": 1, "disagree": 0}}, "r²SCAN+rVV10 against r²SCAN": {"on_each_member's_sign": {"agree": 2, "disagree": 0}, "on_each_pair's_order": {"agree": 1, "disagree": 0}, "mean_difference": -0.1, "mean_absolute_difference_as_percent_of_the_mean_size": 0.8, "mean_absolute_difference_in_changes_between_members_as_percent_of_their_mean_size": 0.1}, "PBEsol against r²SCAN": {"on_each_member's_sign": {"agree": 2, "disagree": 0}, "on_each_pair's_order": {"agree": 1, "disagree": 0}, "mean_difference": -0.96, "mean_absolute_difference_as_percent_of_the_mean_size": 7.9, "mean_absolute_difference_in_changes_between_members_as_percent_of_their_mean_size": 2.1}, "RPBE against r²SCAN": {"on_each_member's_sign": {"agree": 2, "disagree": 0}, "on_each_pair's_order": {"agree": 1, "disagree": 0}, "mean_difference": 0.425, "mean_absolute_difference_as_percent_of_the_mean_size": 3.5, "mean_absolute_difference_in_changes_between_members_as_percent_of_their_mean_size": 2.5}}}]}